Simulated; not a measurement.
{"formula": "C12H6O2Br4", "space_group": "C2", "property": "band gap under pressure", "method": {"name": "r²SCAN+rVV10, from cells of slightly less and more volume with the shape and atoms relaxed, at 0 K", "program": "dft", "known_error": "In our tests of r²SCAN on nine mostly stiff crystals without moments, the gap's dE/d ln V was on average 1.0 eV from the measured one and its dE/dP 7 meV per GPa, though a soft crystal's error per GPa can be many times that."}, "notes": ["Its molecules, chains or layers are only weakly bound to one another, so the modulus, and any slope per GPa, is rough.", "The remaining notes are on the crystal's structure and ground state.", "In a crystal of molecules, the gap in r²SCAN+rVV10 was typically 35 to 45% narrower than by G₀W₀ in our tests."], "caution": "Some of these results are doubtful; see the notes after them.", "values": {"gap_slope_with_pressure_meV_per_GPa": -142, "gap_slope_with_log_volume_eV": 1.96, "least_direct_gap_slope_with_log_volume_eV": 0.92, "hydrostatic_bulk_modulus_GPa": 13.8}, "structure": {"cell": {"a": 23.416, "b": 3.842, "c": 7.533, "beta": 108.19}, "sites": [["C", "4c", 0.0308, 0, 0.4939], ["C", "4c", 0.0425, 0.1214, 0.3338], ["C", "4c", 0.0783, 0.8731, 0.6422], ["C", "4c", 0.1006, 0.1179, 0.3243], ["C", "4c", 0.1357, 0.8643, 0.6278], ["C", "4c", 0.1486, 0.9863, 0.4698], ["H", "4c", 0.0064, 0.2254, 0.218], ["H", "4c", 0.0702, 0.7737, 0.7668], ["H", "4c", 0.2319, 0.8615, 0.5578], ["O", "4c", 0.204, 0.9816, 0.4519], ["Br", "4c", 0.1175, 0.298, 0.1124], ["Br", "4c", 0.1999, 0.6744, 0.8243]], "relaxed_in": "r²SCAN+rVV10", "starting_structure": "a measured one from the Crystallography Open Database"}, "ground_state": {"method": "r²SCAN+rVV10", "program": "dft", "energy_above_hull_meV_per_atom": 241, "band_gap_eV": 3.25, "magnetic_order": "none"}, "notes_on_the_results": {"notes": ["With 2% less and more volume (steps of 0.02 in ln V), and the shape and atoms relaxed, the pressure changes by +0.30 and −0.25 GPa, which is a bulk modulus of 13.8 GPa. Each 1% of volume changes a by 0.10%, b by 0.55% and c by 0.33%, and the angles too.", "The r²SCAN+rVV10 gap changes by −40 meV when squeezed and by +39 meV when stretched, so dE/d ln V is 1.96 eV and dE/dP is −142.1 meV per GPa.", "The least direct gap changes by −19 meV when squeezed and by +18 meV when stretched, so its dE/d ln V is 0.92 eV and its dE/dP is −66.4 meV per GPa.", "A slope of under 1 eV in the volume is within the method's error, so even its sign is unsure."]}, "run_times": {"this_property": ["r²SCAN+rVV10 relaxation in a fixed cell, 7 runs (24 atoms, 120 k-points): from 21 s (1 step) to 72 s (8 steps) on 16 vCPUs (Intel Xeon), summing to 4.8 min.", "r²SCAN+rVV10 single point with band energies, 3 runs (24 atoms, 36 k-points, bands at 40 k-points): 11 to 24 s each on 16 vCPUs (Intel Xeon), summing to 47 s.", "Together these used 89 vCPU-minutes."]}}